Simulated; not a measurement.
{"formula": "Mn6RhPt", "space_group": "P4/mmm", "property": "plasma frequency and Fermi velocity", "method": {"name": "r²SCAN", "program": "The DFT code and BoltzTraP2 26.3.1", "known_error": "In our tests on 28 metals, its plasma frequencies missed the measured ones by 13% in the median and were mostly too high, most of all in the magnets Fe and FeSn, at 1.7 and 2.6 times the measured."}, "notes": ["BoltzTraP2 interpolated the bands from 304 irreducible k-points. The sums over the Fermi surface are at 300 K, without spin–orbit coupling, averaged over magnetic domains. The plasma frequency is Drude's, unscreened. All electrons are taken to have one mean free path λ, which isn't calculated. Correlations that make electrons heavier are left out.", "These are the figures of the magnetic order that is given, and can change much with that order.", "The remaining notes are on the crystal's structure and ground state.", "r²SCAN can give a metal moments that are too large, or that the real one lacks, and can choose the wrong order.", "r²SCAN's large moments on Mn made several metals' volumes over 5% too large in our tests."], "caution": "The crystal's structure or ground state is in some doubt; see the notes after the results.", "structure": {"cell": {"a": 3.842, "c": 7.692}, "sites": [["Mn", "1a", 0, 0, 0], ["Mn", "1b", 0, 0, 0.5], ["Mn", "4i", 0, 0.5, 0.2472], ["Rh", "1c", 0.5, 0.5, 0], ["Pt", "1d", 0.5, 0.5, 0.5]], "relaxed_in": "r²SCAN", "starting_structure": "a calculated one from the Materials Project"}, "values": {"plasma_frequency_eV": 3.65, "rms_fermi_velocity_1e5_m_per_s": 4.33, "resistivity_times_mean_free_path_1e-16_ohm_m2": 17.4, "lowest_plasma_frequency_eV": 2.92, "highest_plasma_frequency_eV": 3.96, "resistivity_times_mean_free_path_along_best_axis_1e-16_ohm_m2": 15.2, "resistivity_times_mean_free_path_along_worst_axis_1e-16_ohm_m2": 24.7, "spin_polarisation_of_current_percent": -36}, "ground_state": {"method": "r²SCAN", "program": "dft", "energy_above_hull_meV_per_atom": 14, "magnetic_order": "ferrimagnetic"}, "notes_on_the_results": {"notes": ["The plasma frequency is 3.96 eV in the ab plane and 2.92 along c, with a root mean square of 3.65.", "The resistivity times λ is 15.2 × 10⁻¹⁶ Ω m² in the ab plane and 24.7 along c, with a harmonic mean of 17.4.", "The mean plasma frequency is 2.07 eV for the majority spin and 3.00 eV for the minority spin, which add in squares. In these sums the two spins have 0.12 and 0.27 states per eV and atom, with root-mean-square velocities of 4.49 and 4.26 × 10⁵ m/s. With one relaxation time, the current's spin polarisation is 36%, in favour of the minority spin.", "The remaining notes are on the crystal's structure and ground state.", "A non-collinear magnetic order, of which none was calculated, is likely to be lower.", "In its magnetic order, a distortion strains the crystal by up to 0.3%, which is averaged out in the structure that is given."]}, "run_times": {"this_property": ["r²SCAN single point with band energies, 3 runs (8 atoms, 800 k-points, spin-polarised): from 21 s (bands at 304 k-points) to 38 s (bands at 125 k-points) on 16 vCPUs (Intel Xeon), summing to 91 s.", "BoltzTraP2, band interpolation and Boltzmann transport, 2 runs (8 atoms, 15 bands): 8 s (125 irreducible k-points) and 8 s (304 irreducible k-points) on 4 vCPUs (AMD EPYC).", "Together these used 25 vCPU-minutes."]}}